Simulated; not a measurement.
{"formula": "MnFeF5", "space_group": "C2/c", "property": "lattice thermal conductivity", "of": {"temperature_K": 600}, "method": {"name": "the phonons' Boltzmann equation with three-phonon, four-phonon and isotope scattering but none by spins, and wave-like tunnelling between branches, on forces from r²SCAN+U", "program": "The DFT code, phono3py 4.13 and FourPhonon 1.3, with our own scripts for the force constants", "known_error": "In our tests near 300 K, some in PBEsol, crystals that were too anharmonic for this method or had imaginary modes came out at 0.3 to 4 times the measured value."}, "notes": ["The crystal is taken as perfectly ordered, and any mixing of its elements on one kind of site, as in a solid solution, would usually lower the conductivity, and greatly if their masses differ widely.", "The forces are those of the ferrimagnetic state that was calculated, at 0 K. Heat that the spins carry is left out, and so is their scattering of phonons. That scattering would lower the lattice's part, above all where the spins are disordered. In our test at 300 K, MnF₂, MnO and MnTe, and NiO and Fe₂O₃ with a U, came out at 0.7 to 1.4 times their measured conductivities, but Cr₂O₃ at 3.4 times.", "An element's sites are numbered in the order in which the structure lists them.", "Wavevectors q are in the reciprocal axes of the conventional cell.", "The remaining notes are on the crystal's structure and ground state.", "A non-collinear magnetic order, of which none was calculated, may be lower.", "In our tests on five chlorides and bromides, the gap in r²SCAN with a U was up to 1.5 eV too narrow. We have tested no fluoride, whose gap may be several eV too narrow.", "r²SCAN+U can choose the wrong magnetic order, or give one to a crystal that really has none."], "caution": "Some of these results are doubtful; see the notes after them.", "values": {"conductivity_W_per_m_K": null}, "structure": {"cell": {"a": 8.672, "b": 6.299, "c": 7.5, "beta": 115.89}, "sites": [["Mn", "4e", 0, 0.4653, 0.25], ["Fe", "4a", 0, 0, 0], ["F", "4e", 0, 0.1034, 0.25], ["F", "8f", 0.0216, 0.2998, 0.9613], ["F", "8f", 0.242, 0.0367, 0.6308]], "relaxed_in": "r²SCAN+U (U = 1.7 eV on Mn and 2.5 eV on Fe)", "starting_structure": "a calculated one from the Alexandria database"}, "ground_state": {"method": "r²SCAN+U", "program": "dft", "energy_above_hull_meV_per_atom": 17, "magnetic_order": "ferrimagnetic"}, "notes_on_the_results": {"notes": ["The conductivity isn't settled, since at 600 K the calculated widths of its phonons are on average 40.6% of their frequencies, counting none as over 100%, and we trust this perturbation theory only up to 8%. Without four-phonon scattering, whose calculated rates are unsure once they are so high, the mean width would be 21.1%. The fitted force constants give no imaginary phonon.", "The solution itself came to 1.08 W/(m K), as a mean over directions. That and the figures below may be far off, and count as no values. In our tests, crystals that were too anharmonic mostly came out at 0.4 to 0.9 times their measured conductivities, but CuI at 4 times. The force constants were fitted to the forces in 100 randomly displaced supercells, with Born charges found by perturbation theory with PBEsol+U, on the crystal as relaxed in that, with a U of 3.5 eV on Fe and 3.9 eV on Mn.", "By direction, the solution came to 1.30 W/(m K) along a, 0.93 along b and 0.93 along c, and its principal values are 0.93, 0.93 and 1.39. The lowest lies 1° from c.", "The heat capacity is 3.01 MJ/(m³ K). In displacements as large as classical thermal motion's, the cubic forces are 29% of the harmonic ones. The strongest bonds set that figure, which says little of a loosely held atom. Over all the modes, most of which carry little heat, the phonons' widths are on average 40.6% of their frequencies, and would be 21.1% without four-phonon scattering. Four-phonon collisions make 41% of the scattering of those that carry the heat.", "Half of the heat is carried by phonons below 222 cm⁻¹, and nine tenths below 458, in a spectrum that reaches 652. Half is carried by free paths of over 0.29 nm, in modes that hold 6.7% of the heat capacity. Half is carried by phonons that are faster than 2.6 km/s, and half by those that live longer than 0.11 ps. These medians follow whichever modes still carry the heat, so more scattering can raise them.", "By frequency, in steps of 100 cm⁻¹ from zero, the shares of the heat are 31, 15, 21, 22, 3 and 7%, with 2% above 600. By branch, counted from the lowest at each wavevector, the first 6 carry 5, 16, 4, 2, 2 and 2%, and the other 36 together 70%.", "These are the 8 modes with the largest shares of the heat on this mesh of 630 wavevectors, each with its number of equivalent wavevectors, its frequency, speed and lifetime, and their joint share: branch 2 at q = (0, 0, 1/7), ×2, 27 cm⁻¹, 6.4 km/s, 1.8 ps, 3.6%; branch 2 at q = (0, 1/9, 1/7), ×4, 31 cm⁻¹, 4.9 km/s, 1.2 ps, 2.2%; branch 2 at q = (1/5, 0, 0), ×2, 19 cm⁻¹, 2.1 km/s, 7.9 ps, 1.9%; branch 2 at q = (1/5, 1/9, 0), ×4, 40 cm⁻¹, 5.4 km/s, 0.59 ps, 1.5%; branch 2 at q = (1/5, 0, −2/7), ×2, 32 cm⁻¹, 4.9 km/s, 1.2 ps, 1.0%; branch 2 at q = (1/5, 0, −1/7), ×2, 38 cm⁻¹, 4.5 km/s, 0.92 ps, 1.0%; branch 3 at q = (0, 0, 1/7), ×2, 41 cm⁻¹, 5.6 km/s, 0.56 ps, 0.8%; branch 3 at q = (0, 1/9, 0), ×2, 37 cm⁻¹, 6.1 km/s, 0.55 ps, 0.8%. The modes nearest Γ also stand for the longer waves that the mesh misses, so their shares, and those of the lowest frequencies, depend on the mesh. The four-phonon rates are sampled at random, so the lifetime and share of a mode that is scattered mostly that way can be far off.", "It would be 28% higher without four-phonon scattering, the same with one isotope of each element, and the same by relaxation times, which treat every collision as resisting the flow. Tunnelling between modes gives 75% of it, or 0.81 W/(m K), which is left out of the shares of the heat above. In grains of 100 nm, whose walls scatter every phonon, it is 1.08 W/(m K), or 100% as much. That includes 0.81 W/(m K) of tunnelling, which was calculated again with the walls' scattering added to the modes' widths. Of the heat in those grains, tunnelling aside, half is carried below 224 cm⁻¹ and nine tenths below 462, and the lowest three branches carry 23%. With tunnelling, the conductivity within such a grain is 1.30 W/(m K) along a, 0.93 along b and 0.93 along c. Tunnelling isn't calculated again for the mean values without four-phonon scattering and with one isotope of each element, but is held at 0.81 W/(m K).", "By the fitted force constants, the lowest optical mode at Γ is 47 cm⁻¹, with 98% of its kinetic energy on F (53% on F3 and 45% on F2); and the lowest mode of the waves that double the cell, at q = (1/2, 1/2, 0), is 15 cm⁻¹, moving the atoms mostly along c, with 45% of its kinetic energy on F (32% on F2), 29% on Mn and 26% on Fe. Under 40 cm⁻¹ the fit can be off by tens of cm⁻¹, and can hide a weak instability. A mode can be low because its atoms are heavy, so these shares needn't show which atom is held most loosely.", "At 600 K its phonons are strongly damped. Heat then also shifts their frequencies, which is left out, and can change the value by a third or more.", "A separate calculation of its harmonic spectrum, by frozen waves, found no imaginary mode at its own wavevectors."]}, "run_times": {"this_property": ["Drawing of randomly displaced supercells: 2 s on 4 vCPUs (AMD EPYC).", "r²SCAN+U single point, 104 runs (spin-polarised): from 10 s (56 atoms, 9 k-points) to 61 s (70 atoms, 18 k-points) on 16 vCPUs, summing to 41 min.", "PBEsol+U single point (14 atoms, 63 k-points, spin-polarised): 14 s on 4 vCPUs (AMD EPYC).", "PBEsol+U single point (14 atoms, 245 k-points, spin-polarised): 12 s on 16 vCPUs (AMD EPYC).", "PBEsol+U relaxation (14 atoms, 63 k-points, spin-polarised, 5 steps): 9 s on 16 vCPUs (AMD EPYC).", "PBEsol+U single point with band energies, 2 runs (14 atoms, 245 k-points, spin-polarised): 12 s (bands at 30 k-points) and 19 s (bands at 121 k-points) on 16 vCPUs.", "PBEsol+U DFPT permittivity and Born charges with their ground state (14 atoms, 84 k-points, further k-points of its own for the field's response, spin-polarised): 47 s on 16 vCPUs (AMD EPYC).", "phono3py and FourPhonon, phonon Boltzmann transport with three-phonon scattering and randomly sampled four-phonon processes, after a fit of force constants to given forces (14 atoms, 630 three-phonon q-points): 6.2 min on 16 vCPUs (AMD EPYC).", "Together these used 13 vCPU-hours."]}}